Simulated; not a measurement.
{"formula": "LiCu3S2", "space_group": "Ibam", "property": "relaxed structure and formation energy", "method": {"name": "r²SCAN", "program": "dft", "known_error": "On compounds other than oxides and halides in our tests, it missed measured formation enthalpies by 0.06 eV per atom and volumes by 1.6% on average. Its competing phases and elements may have used any of our builds. Put on one zero, their energies agreed within 0.13 meV per atom in nine of ten, but about one magnetic run in fifty ended in another state."}, "notes": ["A learned potential took the relaxation's first steps, and DFT finished it. No distortion of lower symmetry was looked for, except any that an order of spins or orbitals brings, so the crystal may be unstable against one.", "The hull is built from a list of measured and predicted phases of these elements, in the same method. Most of those were relaxed by a learned potential and then loosely by DFT, which in a few left the potential's cell as it was.", "In our tests the cohesive energies of 22 transition metals missed by 0.4 eV per atom on average, and a compound carries its elements' errors in proportion.", "A label such as Cu1 counts that element's sites, in the structure's order.", "The formation energy is relative to bcc Li, fcc Cu and orthorhombic S₈.", "r²SCAN puts Cu's and Ag's filled d levels too high, so such a compound's gap is typically 0.6 to 1.1 eV too narrow, and can close."], "values": {"formation_energy_eV_per_atom": -0.49, "energy_above_hull_meV_per_atom": 54, "cohesive_energy_eV_per_atom": 3.69, "band_gap_eV": 1.21, "gap_is_direct": true, "least_direct_gap_eV": 1.21, "density_g_per_cm3": 4.07, "volume_Å3_per_atom": 17.81, "magnetic_order": "none", "dimensions_of_bonding": 3, "is_polar": false, "nearest_neighbours_Å": {"Cu–S": 2.14, "Li–S": 2.43}, "neighbours": {"Li": "4 S at 2.43 Å [LiS₄ tetrahedron, angles 103 to 121°]", "Cu1": "2 S at 2.15 Å (180° apart)", "Cu2": "2 S at 2.14 Å (180° apart)", "S": "3 Cu (2 at 2.14 and 1 at 2.15 Å) and 2 Li at 2.43 Å [SCu₃Li₂ square pyramid]"}, "shortest_distances_of_other_pairs_Å": {"Li–Li": 2.95, "Cu–Cu": 2.95, "Li–Cu": 3.2}, "lowest_mixture_of_other_formulas": [{"formula": "Cu3S2", "space_group": "P-42_1m", "share_of_atoms": 0.625, "formation_energy_eV_per_atom": -0.267, "structure_is_by_analogy": true}, {"formula": "Li2S", "space_group": "Fm-3m", "share_of_atoms": 0.25, "formation_energy_eV_per_atom": -1.511, "structure_is_from": "the Materials Project"}, {"formula": "Cu", "share_of_atoms": 0.125}], "energy_above_that_mixture_meV_per_atom": 54}, "structure": {"cell": {"a": 6.604, "b": 10.963, "c": 5.904}, "sites": [["Li", "4a", 0, 0, 0.25], ["Cu", "4d", 0.5, 0, 0], ["Cu", "8e", 0.25, 0.25, 0.25], ["S", "8j", 0.229, 0.1092, 0]], "relaxed_in": "r²SCAN", "before_relaxation": {"source": "a calculated one, made by putting other elements into a structure from the Materials Project or the Crystallography Open Database and relaxing it with the learned potential PET-OMat", "space_group": "Ibam", "cell": {"a": 6.707, "b": 10.82, "c": 5.965}, "sites": [["Li", "4a", 0, 0, 0.25], ["Cu", "4d", 0.5, 0, 0], ["Cu", "8e", 0.25, 0.25, 0.25], ["S", "8j", 0.2278, 0.1073, 0]]}}, "notes_on_the_results": {"notes": ["Through its 4 S, Li shares edges with 2 Li. That count leaves out Cu.", "Another structure of this formula, one built by analogy in space group C2/m, lies 8 meV per atom below the crystal. That structure has a formation energy of −0.499 eV per atom and 15.5 Å³ per atom, and is listed with 12 atoms in its primitive cell. On its own mesh of k-points, that structure's gap is 0.3 eV in r²SCAN (a full calculation, which looks between those k-points, may find it up to 1 eV narrower, or closed).", "No moments survive from a start with parallel spins.", "The band gap is direct, at Γ."]}, "run_times": {"relaxation_and_ground_state": ["r²SCAN single point, 2 runs (12 atoms): 18 s (200 k-points) and 19 s (48 k-points, spin-polarised) on 4 vCPUs (Intel Xeon).", "r²SCAN relaxation (12 atoms, 48 k-points, 7 steps): 11 s on 4 vCPUs (Intel Xeon 6975P-C).", "r²SCAN single point with band energies, 2 runs (12 atoms, 48 k-points): 6 s (bands at 4 k-points) and 14 s (bands at 76 k-points) on 4 vCPUs.", "Together these used 4.5 vCPU-minutes."]}}